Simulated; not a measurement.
{"formula": "Mn4Nb2O9", "space_group": "P-3c1", "property": "infrared spectrum", "method": {"name": "r²SCAN+U (U = 1.7 eV on Mn), from the harmonic vibrations at Γ and the Born charges, with those charges from Berry phases, and with the electronic permittivity in HSE06", "program": "dft", "known_error": "In our tests of r²SCAN on 200 measured infrared and Raman lines of 41 crystals, half of the frequencies were within 1.6% and nine in ten within 7%, soft ones worst, but no intensity was compared with a measurement; none of those tests was on a magnet."}, "notes": ["In our tests HSE06's electronic permittivity was 5% below the measured one in MnO, and 7 to 25% below PBEsol+U's in four oxides.", "By symmetry, the optical modes are 7A1g + 15Eg, seen in Raman spectra alone; 7A2u + 14Eu, seen in infrared spectra alone; and 7A1u + 8A2g, seen in neither.", "Only a few kinds of bond are examined in naming a mode's motion, so it may also stretch others.", "The lines are at their harmonic, transverse frequencies. Stability away from Γ wasn't calculated. Intensities are areas, averaged over directions and for a mole of the formula as it's written. A relative one has the largest as 100, and is null where symmetry forbids the line. Brackets give the direction of the field that is absorbed. Only the main shares of the kinetic energy are given.", "The remaining notes are on the crystal's structure and ground state.", "In our tests on oxides of divalent Mn or Ni, the gap in r²SCAN with a U was mostly too narrow, by up to 1.8 eV.", "r²SCAN+U can choose the wrong magnetic order, or give one to a crystal that really has none."], "structure": {"cell": {"a": 5.321, "c": 14.316}, "sites": [["Mn", "4d", "1/3", "2/3", 0.0182], ["Mn", "4d", "1/3", "2/3", 0.3022], ["Nb", "4c", 0, 0, 0.1423], ["O", "6f", 0.2782, 0, 0.25], ["O", "12g", 0.0271, 0.336, 0.9142]], "relaxed_in": "r²SCAN+U (U = 1.7 eV on Mn)", "starting_structure": "a measured one from the Crystallography Open Database"}, "values": {"infrared_active_lines": 21, "strongest_line_cm-1": 573, "its_intensity_km_per_mol": 4411, "total_intensity_km_per_mol": 14806, "highest_polar_longitudinal_frequency_cm-1": 752, "lines": [{"frequency_cm-1": 68, "symmetry": "Eu (⊥ c)", "relative_intensity": 0, "raman_active": false, "kinetic_energy": "Mn 43%, Nb 37%, O 21%"}, {"frequency_cm-1": 71, "symmetry": "Eg", "relative_intensity": null, "raman_active": true, "kinetic_energy": "Mn 38%, Nb 35%, O 27%"}, {"frequency_cm-1": 120, "symmetry": "A1g", "relative_intensity": null, "raman_active": true, "kinetic_energy": "Mn 96%"}, {"frequency_cm-1": 123, "symmetry": "A2g", "relative_intensity": null, "raman_active": false, "kinetic_energy": "Mn 79%"}, {"frequency_cm-1": 126, "symmetry": "Eg", "relative_intensity": null, "raman_active": true, "kinetic_energy": "Nb 66%, Mn 19%, O 16%"}, {"frequency_cm-1": 133, "symmetry": "A1u", "relative_intensity": null, "raman_active": false, "kinetic_energy": "Mn 90%"}, {"frequency_cm-1": 137, "symmetry": "A2u (∥ c)", "relative_intensity": 3, "raman_active": false, "kinetic_energy": "Mn 64%, Nb 27%"}, {"frequency_cm-1": 145, "symmetry": "Eu (⊥ c)", "relative_intensity": 2, "raman_active": false, "kinetic_energy": "Mn 79%, O 18%"}, {"frequency_cm-1": 147, "symmetry": "A2g", "relative_intensity": null, "raman_active": false, "kinetic_energy": "Nb 63%, Mn 21%, O 16%"}, {"frequency_cm-1": 161, "symmetry": "A2g", "relative_intensity": null, "raman_active": false, "kinetic_energy": "Mn 92%"}, {"frequency_cm-1": 175, "symmetry": "A1u", "relative_intensity": null, "raman_active": false, "kinetic_energy": "Mn 62%, Nb 20%, O 18%"}, {"frequency_cm-1": 175, "symmetry": "A1g", "relative_intensity": null, "raman_active": true, "kinetic_energy": "Mn 94%"}, {"frequency_cm-1": 177, "symmetry": "Eu (⊥ c)", "relative_intensity": 4, "raman_active": false, "kinetic_energy": "Mn 49%, Nb 27%, O 24%"}, {"frequency_cm-1": 178, "symmetry": "Eg", "relative_intensity": null, "raman_active": true, "kinetic_energy": "Mn 61%, O 39%"}, {"frequency_cm-1": 189, "symmetry": "Eg", "relative_intensity": null, "raman_active": true, "kinetic_energy": "Mn 53%, O 46%"}, {"frequency_cm-1": 201, "symmetry": "Eg", "relative_intensity": null, "raman_active": true, "kinetic_energy": "Mn 69%, Nb 16%"}, {"frequency_cm-1": 211, "symmetry": "Eu (⊥ c)", "relative_intensity": 2, "raman_active": false, "kinetic_energy": "O 48%, Mn 45%"}, {"frequency_cm-1": 211, "symmetry": "A2u (∥ c)", "relative_intensity": 16, "raman_active": false, "kinetic_energy": "Mn 85%"}, {"frequency_cm-1": 225, "symmetry": "Eu (⊥ c)", "relative_intensity": 4, "raman_active": false, "kinetic_energy": "Mn 52%, O 31%, Nb 17%"}, {"frequency_cm-1": 235, "symmetry": "Eu (⊥ c)", "relative_intensity": 32, "raman_active": false, "kinetic_energy": "O 53%, Mn 46%"}, {"frequency_cm-1": 237, "symmetry": "Eg", "relative_intensity": null, "raman_active": true, "kinetic_energy": "O 56%, Mn 41%"}, {"frequency_cm-1": 240, "symmetry": "Eg", "relative_intensity": null, "raman_active": true, "kinetic_energy": "Mn 63%, O 26%"}, {"frequency_cm-1": 258, "symmetry": "Eg", "relative_intensity": null, "raman_active": true, "kinetic_energy": "O 57%, Mn 27%, Nb 16%"}, {"frequency_cm-1": 264, "symmetry": "A2u (∥ c)", "relative_intensity": 35, "raman_active": false, "kinetic_energy": "O 72%, Nb 26%"}, {"frequency_cm-1": 270, "symmetry": "Eu (⊥ c)", "relative_intensity": 0, "raman_active": false, "kinetic_energy": "O 45%, Mn 28%, Nb 27%"}, {"frequency_cm-1": 277, "symmetry": "A1g", "relative_intensity": null, "raman_active": true, "kinetic_energy": "Nb 56%, O 40%"}, {"frequency_cm-1": 296, "symmetry": "A1u", "relative_intensity": null, "raman_active": false, "kinetic_energy": "Nb 61%, Mn 31%"}, {"frequency_cm-1": 305, "symmetry": "Eg", "relative_intensity": null, "raman_active": true, "kinetic_energy": "O 87%"}, {"frequency_cm-1": 313, "symmetry": "A2g", "relative_intensity": null, "raman_active": false, "kinetic_energy": "O 93%"}, {"frequency_cm-1": 327, "symmetry": "A1g", "relative_intensity": null, "raman_active": true, "kinetic_energy": "O 76%, Nb 21%"}, {"frequency_cm-1": 337, "symmetry": "Eu (⊥ c)", "relative_intensity": 14, "raman_active": false, "kinetic_energy": "O 93%"}, {"frequency_cm-1": 349, "symmetry": "Eg", "relative_intensity": null, "raman_active": true, "kinetic_energy": "O 77%, Nb 15%"}, {"frequency_cm-1": 350, "symmetry": "A1u", "relative_intensity": null, "raman_active": false, "kinetic_energy": "O 84%"}, {"frequency_cm-1": 355, "symmetry": "Eg", "relative_intensity": null, "raman_active": true, "kinetic_energy": "O 86%"}, {"frequency_cm-1": 356, "symmetry": "A2u (∥ c)", "relative_intensity": 0, "raman_active": false, "kinetic_energy": "O 94%"}, {"frequency_cm-1": 359, "symmetry": "A2g", "relative_intensity": null, "raman_active": false, "kinetic_energy": "O 99%"}, {"frequency_cm-1": 360, "symmetry": "Eu (⊥ c)", "relative_intensity": 24, "raman_active": false, "kinetic_energy": "O 86%"}, {"frequency_cm-1": 362, "symmetry": "Eu (⊥ c)", "relative_intensity": 21, "raman_active": false, "kinetic_energy": "O 92%"}, {"frequency_cm-1": 395, "symmetry": "A2u (∥ c)", "relative_intensity": 9, "raman_active": false, "kinetic_energy": "O 95%"}, {"frequency_cm-1": 395, "symmetry": "A1g", "relative_intensity": null, "raman_active": true, "kinetic_energy": "O 91%"}, {"frequency_cm-1": 407, "symmetry": "A1u", "relative_intensity": null, "raman_active": false, "kinetic_energy": "O 93%"}, {"frequency_cm-1": 428, "symmetry": "Eu (⊥ c)", "relative_intensity": 27, "raman_active": false, "kinetic_energy": "O 97%", "motion": "stretches Nb–O"}, {"frequency_cm-1": 430, "symmetry": "Eg", "relative_intensity": null, "raman_active": true, "kinetic_energy": "O 98%", "motion": "stretches Nb–O"}, {"frequency_cm-1": 431, "symmetry": "A2g", "relative_intensity": null, "raman_active": false, "kinetic_energy": "O 95%"}, {"frequency_cm-1": 538, "symmetry": "Eg", "relative_intensity": null, "raman_active": true, "kinetic_energy": "O 97%"}, {"frequency_cm-1": 538, "symmetry": "Eu (⊥ c)", "relative_intensity": 0, "raman_active": false, "kinetic_energy": "O 97%"}, {"frequency_cm-1": 543, "symmetry": "A2u (∥ c)", "relative_intensity": 27, "raman_active": false, "kinetic_energy": "O 89%", "motion": "stretches Nb–O"}, {"frequency_cm-1": 569, "symmetry": "Eu (⊥ c)", "relative_intensity": 6, "raman_active": false, "kinetic_energy": "O 85%", "motion": "stretches Nb–O"}, {"frequency_cm-1": 573, "symmetry": "Eu (⊥ c)", "relative_intensity": 100, "raman_active": false, "kinetic_energy": "O 83%, Nb 17%", "motion": "stretches Nb–O"}, {"frequency_cm-1": 600, "symmetry": "Eg", "relative_intensity": null, "raman_active": true, "kinetic_energy": "O 88%", "motion": "stretches Nb–O"}, {"frequency_cm-1": 604, "symmetry": "Eg", "relative_intensity": null, "raman_active": true, "kinetic_energy": "O 86%", "motion": "stretches Nb–O"}, {"frequency_cm-1": 607, "symmetry": "A1g", "relative_intensity": null, "raman_active": true, "kinetic_energy": "O 95%", "motion": "stretches Nb–O"}, {"frequency_cm-1": 607, "symmetry": "A1u", "relative_intensity": null, "raman_active": false, "kinetic_energy": "O 95%", "motion": "stretches Nb–O"}, {"frequency_cm-1": 634, "symmetry": "A2g", "relative_intensity": null, "raman_active": false, "kinetic_energy": "O 87%", "motion": "stretches Nb–O"}, {"frequency_cm-1": 706, "symmetry": "A2u (∥ c)", "relative_intensity": 8, "raman_active": false, "kinetic_energy": "O 99%", "motion": "stretches Nb–O"}, {"frequency_cm-1": 751, "symmetry": "A1u", "relative_intensity": null, "raman_active": false, "kinetic_energy": "O 94%", "motion": "stretches Nb–O"}, {"frequency_cm-1": 752, "symmetry": "A2g", "relative_intensity": null, "raman_active": false, "kinetic_energy": "O 95%", "motion": "stretches Nb–O"}, {"frequency_cm-1": 757, "symmetry": "A1g", "relative_intensity": null, "raman_active": true, "kinetic_energy": "O 95%", "motion": "stretches Nb–O"}]}, "ground_state": {"method": "r²SCAN+U", "program": "dft", "energy_above_hull_meV_per_atom": 0, "magnetic_order": "antiferromagnetic"}, "notes_on_the_results": {"notes": ["The Born charges, as means over directions and each element's atoms, are 2.57 for Mn, 5.71 for Nb and −2.41 for O. A line's dipole needn't follow from the mean Born charges, since their principal values run from 1.80 to 2.85 for Mn and from −4.05 to −1.37 for O."]}, "run_times": {"this_property": ["r²SCAN+U finite-difference Γ-point phonons with their ground state (30 atoms, 50 k-points, spin-polarised): 12 min on 16 vCPUs (AMD EPYC).", "r²SCAN+U single point with Berry-phase polarisation, 16 runs (30 atoms, 72 k-points, spin-polarised): 1.8 to 7.2 min each on 16 vCPUs, summing to 58 min.", "HSE06 single point (30 atoms, 36 k-points, spin-polarised): 2.3 min on 16 vCPUs (Intel Xeon).", "HSE06 DFPT permittivity and Born charges with their ground state (30 atoms, 36 k-points, spin-polarised): 15 min on 32 vCPUs (Intel Xeon).", "Together these used 27 vCPU-hours."]}}